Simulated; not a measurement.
{"formula": "Ba2TaO4", "space_group": "I4/mmm", "property": "surface energy and work function", "of": {"face": "(1 0 1)", "terminations": ["O, with Ba at 0.58 Å beneath it as cut", "Ba, with O at 0.78 Å beneath it as cut"]}, "method": {"name": "r²SCAN on a slab", "program": "dft", "known_error": "In our r²SCAN tests, work functions were 0.2 eV too low on average and up to 0.7 (37 faces of 16 crystals), and five elements' mean surface energies within 21% of measurement; compounds' are untested."}, "notes": ["Those differ slightly, which adds to the error of any difference between the runs, and can by itself fail a check.", "The surface stress is rough: in our test on one face of a metal, it went from 0.8 to 1.9 N/m with the mesh and the thickness.", "The cut breaks 27.9 Ba–O (2.86 to 2.89 Å) and 3.5 Ta–O (2.04 Å) bonds per nm², for the two new faces together.", "The slab's two sides differ, so its energy and stress are their means, and any pair of numbers is in the order of the terminations.", "The slab is bare and stoichiometric. A learned potential (PET-OMat) chose its cut and starting positions, from which r²SCAN relaxed it, with its middle held. A reconstruction may have been missed, and no other thickness was tried.", "The values leave out spin–orbit coupling."], "caution": "Some of these results are doubtful; see the notes after them.", "structure": {"cell": {"a": 4.086, "c": 13.428}, "sites": [["Ba", "4e", 0, 0, 0.3507], ["Ta", "2a", 0, 0, 0], ["O", "4c", 0, 0.5, 0], ["O", "4e", 0, 0, 0.1507]], "relaxed_in": "r²SCAN", "starting_structure": "a calculated one from the Alexandria database", "slab": {"atoms": 28, "thickness_A": 15.6, "surface_cell": {"a": 4.09, "b": 7.31, "gamma": 106.2}}}, "values": {"mean_surface_energy_J_per_m2": 0.79, "work_function_eV": [0.96, 2.19], "mean_tensile_surface_stress_averaged_over_directions_N_per_m": 1.8, "outer_atoms_move_out_from_slab_middle_A": [{"O": -0.2}, {"Ba": 0.12}]}, "ground_state": {"method": "r²SCAN", "program": "dft", "energy_above_hull_meV_per_atom": 37, "magnetic_order": "none"}, "notes_on_the_results": {"notes": ["A work function as low as this is doubtful, and the real one is probably higher.", "Another cut of this face gives 0.75 J/m²."]}, "run_times": {"this_property": ["The learned potential PET-OMat, first guess at the structure, which DFT may not use (7 atoms): 6 s on 4 vCPUs (AMD EPYC).", "The learned potential PET-OMat, screening and relaxations of candidate slabs, 3 runs (at most 112 atoms): from 2.6 min (1 face) to 3.8 min (13 faces) on 16 vCPUs, summing to 9.4 min.", "r²SCAN relaxation in a fixed cell (14 atoms, 81 k-points, cell with vacuum, 6 steps): 18 s on 4 vCPUs (Intel Xeon 6975P-C).", "r²SCAN single point (14 atoms, 196 k-points, cell with vacuum): 38 s on 4 vCPUs (Intel Xeon 6975P-C).", "r²SCAN single point (7 atoms, 1,960 k-points): 25 s on 4 vCPUs (AMD EPYC 9R45).", "r²SCAN relaxation in a fixed cell (28 atoms, 45 k-points, cell with vacuum, 10 steps): 4.8 min on 4 vCPUs (AMD EPYC 9R45).", "r²SCAN relaxation in a fixed cell, 3 runs (cell with vacuum): from 62 s (56 atoms, 27 k-points, 8 steps) to 64 s (56 atoms, 18 k-points, 7 steps) on 16 vCPUs (AMD EPYC), summing to 3.1 min.", "r²SCAN single point (28 atoms, 112 k-points, cell with vacuum): 5 s on one H100 GPU.", "r²SCAN single point, 3 runs: from 74 s (7 atoms, 1,848 k-points) to 1.7 min (14 atoms, 952 k-points) on 4 vCPUs, summing to 4.6 min.", "r²SCAN single point, 4 runs: from 23 s (14 atoms, 924 k-points) to 98 s (56 atoms, 56 k-points, cell with vacuum) on 16 vCPUs (AMD EPYC), summing to 4.3 min.", "Together these used 5.2 vCPU-hours and 5 s of an H100.", "These runs were for 5 cuts of its faces together."]}}